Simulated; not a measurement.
{"material": "amorphous SiO₂/largely crystalline HfO₂ with an oxide layer of 75% Li and 25% Sc", "family": "dipole layers between amorphous silica and largely crystalline hafnia", "design": {"dopant": "Li", "codopant": "Sc", "share": 25}, "added_cations_1e14_per_cm2": {"Li": 5.44, "Sc": 1.81}, "method": "Learned potentials made this structure. NEP89 quenched the two films, and PET-MAD relaxed them, and then, with every mass set to 25 u, melted the middle of the stack at 5000 K, held it at 3200 K for 4.5 ps, cooled it to 1400 K in 9 ps and then to 100 K, and relaxed it. r²SCAN at 500 eV (PAW, Γ point, dipole correction) then relaxed it for up to 12 steps, towards 0.12 eV/Å. Atoms tagged 0 stayed where the potentials put them, and those tagged 2 moved as one body. The undoped stacks' and crystalline oxides' values were calculated beforehand in the DFT code, with the same PAW files. A threshold shift is the vacuum step of a blank, which is the same stack with a layer of HfO₂, less this stack's.", "check_against_measurements": "This method missed its check: for six elements, differences between mean shifts were 0.32 V off, where 0.25 was allowed and predicting no change gives 0.44. That supports a large change's direction, and not its size. The other quantities are unchecked. No measured shift was compared for Li. Measured with Sc alone, in other stacks: −0.05 V for a whole film of its oxide, with fixed charge taken out (Adachi et al., ECS Transactions 11(4), 157, 2007).", "limits": "There is no silicon channel, gate metal or fixed charge, and the layer was put at the interface by hand. The potentials have no explicit long-range electrostatics. PET-MAD's energies favour large dipoles more than r²SCAN's do, so it probably exaggerates differences between layers. The slab's free faces can set its gap. The melt's height is fixed by an assumed volume for each oxide, which the added thickness mostly repeats.", "note": "This is one small glass. Its step scatters from glass to glass by 0.6 to 1.2 V, depending on the layer, so only the mean of many is a prediction. A state's shares are as the DFT code divides it among the atoms, and another division would give other shares.", "zero_of_the_shifts": "The blank only adds HfO₂ to HfO₂, which should shift nothing, yet its vacuum step lies 0.26 ± 0.05 V from that of the stack with no layer, for an unknown cause. So the zero of these shifts is unsure by about that much, and those from the blank were mostly more negative than the measured ones.", "threshold_shift_of_all_cells_V": {"mean": -0.676, "standard_error": 0.066, "cells": 127, "mean_from_the_stack_with_no_layer": -0.414}, "r2SCAN": {"vacuum_step_hafnia_less_silica_eV": -0.174, "slab_gap_eV": 3.88, "highest_filled_state_shares": {"O": 0.94, "Si": 0.01, "Hf": 0.04, "Li": 0.0, "Sc": 0.0}, "lowest_empty_state_shares": {"O": 0.61, "Si": 0.37, "Hf": 0.0, "Li": 0.02, "Sc": 0.0}, "threshold_shift_V": -0.792, "largest_force_left_eV_per_angstrom": 0.077, "dopants": {"Li": {"effective_coordination_number": 3.21, "oxygen_bond_angstrom": 1.986, "share_of_its_oxygens_on_Si": 0.61, "share_of_its_oxygens_on_Hf": 0.61}, "Sc": {"effective_coordination_number": 4.17, "oxygen_bond_angstrom": 2.034, "share_of_its_oxygens_on_Si": 0.33, "share_of_its_oxygens_on_Hf": 0.89}}, "Si_O_Si_bridges": 41, "oxygens_on_one_Si": 14, "O_O_bonds": 0}, "HSE06_on_that_structure": {"vacuum_step_hafnia_less_silica_eV": -0.266, "slab_gap_eV": 4.838}, "structure_from_the_learned_potentials": {"cell_angstrom": [10.5, 10.5, 28.0], "elements": "O Si Si Si O O O Si O O O O O O O Si O O Si Si O O Si O O Si O O Si O Si O Si O Si O O O Si O O O O O Si Si O O O Si O O O O Si O O Si O O O O O Si O Si O Si Si Si O O O O Hf O O O Hf Hf O Hf O Hf Hf O O Hf O O O O Hf O O O O Hf Hf O O O Hf O O Hf O O O O Hf O Hf Hf O O Hf Hf Hf O O O O O O O O O Hf O O Hf Hf Hf Hf O O O O Hf O O O O O Li O O Li Li O Li Sc Li O Sc O Li", "tags": "00010101100101010011101101110001011110000001000010010101011110101100010112121211111222221212111212222222112122211212121121221211112122121122211111111111111111", "positions_angstrom": [[7.743, 0.365, 5.673], [9.655, 6.299, 8.292], [7.18, 1.645, 6.548], [6.347, 7.437, 13.401], [1.966, 5.513, 5.875], [2.825, 4.039, 9.835], [10.245, 7.582, 7.506], [2.043, 9.067, 10.402], [3.471, 1.615, 14.118], [6.762, 8.245, 5.478], [7.498, 1.3, 8.126], [9.692, 0.342, 10.372], [8.402, 5.485, 7.641], [4.922, 3.953, 14.52], [0.429, 5.288, 8.213], [7.852, 3.291, 12.444], [3.124, 0.401, 6.899], [3.268, 7.054, 7.637], [8.153, 9.714, 14.097], [2.766, 4.536, 11.366], [6.639, 4.278, 12.175], [9.973, 4.476, 5.921], [4.306, 7.177, 11.155], [3.46, 5.934, 11.782], [5.882, 6.712, 7.466], [9.803, 8.456, 16.002], [5.616, 7.606, 11.967], [7.266, 10.141, 10.238], [1.796, 0.036, 7.769], [5.55, 1.588, 6.348], [4.544, 6.226, 8.224], [1.788, 0.136, 11.015], [3.195, 3.532, 8.316], [9.244, 6.636, 9.804], [0.201, 3.513, 12.083], [9.203, 4.051, 11.815], [0.351, 9.371, 16.931], [1.057, 1.199, 8.664], [6.973, 10.341, 8.675], [4.412, 6.795, 5.339], [4.245, 4.676, 7.841], [9.366, 8.758, 5.487], [4.045, 2.17, 8.424], [0.813, 8.157, 10.714], [7.913, 9.271, 6.067], [8.308, 4.665, 6.244], [7.144, 5.593, 5.44], [2.264, 9.379, 8.815], [0.646, 2.467, 10.923], [2.872, 6.86, 6.059], [5.365, 10.351, 8.317], [4.803, 6.576, 9.752], [7.734, 9.245, 7.716], [3.429, 8.524, 11.033], [6.051, 6.814, 5.854], [0.369, 2.775, 13.48], [7.751, 3.126, 6.218], [8.299, 0.419, 11.237], [7.899, 0.405, 15.121], [3.348, 3.329, 12.29], [0.048, 7.067, 16.344], [1.903, 3.441, 7.304], [7.611, 6.444, 13.265], [0.908, 4.65, 6.781], [1.182, 4.796, 11.76], [3.611, 3.221, 13.938], [0.64, 10.018, 6.798], [0.274, 8.526, 6.307], [4.538, 0.976, 7.466], [0.652, 1.044, 10.225], [1.712, 7.989, 5.669], [8.504, 10.057, 12.549], [8.892, 6.942, 18.518], [2.169, 5.788, 20.84], [9.407, 2.207, 18.575], [10.142, 2.293, 20.633], [2.839, 7.441, 15.377], [2.17, 9.289, 20.843], [5.458, 2.372, 18.437], [4.116, 5.806, 18.661], [2.358, 5.843, 17.455], [7.292, 5.728, 18.125], [9.478, 8.812, 14.471], [3.636, 9.287, 22.24], [6.3, 0.544, 21.138], [7.415, 2.296, 20.841], [4.887, 5.794, 20.656], [6.3, 7.542, 21.139], [2.462, 4.124, 14.674], [4.93, 0.541, 22.613], [0.071, 4.616, 16.273], [7.746, 4.044, 22.657], [9.656, 8.868, 18.621], [3.759, 0.991, 18.537], [0.928, 3.862, 18.974], [7.412, 9.294, 20.843], [5.074, 5.893, 16.974], [3.635, 2.287, 22.24], [8.892, 2.293, 22.221], [10.185, 7.543, 22.588], [7.744, 0.546, 22.656], [10.141, 5.792, 20.633], [3.634, 5.788, 22.238], [4.887, 9.293, 20.657], [6.117, 7.212, 19.008], [2.211, 2.287, 18.505], [2.487, 7.537, 22.657], [0.814, 7.589, 18.94], [2.488, 4.038, 22.656], [4.931, 7.539, 22.613], [1.056, 0.538, 21.121], [6.76, 8.857, 14.038], [0.042, 5.601, 18.047], [1.056, 4.038, 21.118], [10.012, 2.104, 16.717], [2.487, 0.537, 22.661], [6.718, 4.888, 14.372], [8.892, 5.792, 22.221], [0.749, 3.062, 15.464], [8.43, 8.813, 16.838], [10.186, 4.039, 22.589], [7.511, 2.242, 17.726], [10.183, 0.542, 22.589], [4.931, 4.041, 22.614], [3.759, 3.684, 18.527], [4.888, 2.294, 20.657], [6.134, 0.466, 19.047], [8.763, 0.214, 18.564], [4.551, 9.531, 18.515], [3.499, 7.789, 18.641], [2.17, 2.286, 20.842], [2.033, 7.962, 17.097], [1.055, 7.539, 21.118], [8.891, 9.292, 22.221], [7.282, 0.248, 17.046], [7.414, 5.793, 20.841], [3.144, 9.66, 16.93], [8.919, 4.337, 18.41], [7.746, 7.542, 22.655], [6.3, 4.043, 21.139], [10.141, 9.292, 20.633], [6.192, 4.245, 19.031], [2.232, 2.117, 16.512], [5.787, 9.382, 16.988], [5.392, 6.629, 14.44], [5.572, 7.707, 16.142], [7.482, 5.205, 16.174], [5.436, 1.581, 16.568], [9.623, 8.456, 10.068], [7.892, 5.754, 11.342], [7.994, 3.295, 14.066], [0.296, 6.424, 10.919], [3.719, 0.825, 16.033], [8.441, 3.496, 16.332], [0.862, 0.889, 19.045], [3.565, 5.714, 15.562], [7.801, 1.879, 11.635], [2.72, 1.274, 12.383]]}, "structure_after_r2SCAN": {"cell_angstrom": [10.5, 10.5, 28.0], "elements": "O Si Si Si O O O Si O O O O O O O Si O O Si Si O O Si O O Si O O Si O Si O Si O Si O O O Si O O O O O Si Si O O O Si O O O O Si O O Si O O O O O Si O Si O Si Si Si O O O O Hf O O O Hf Hf O Hf O Hf Hf O O Hf O O O O Hf O O O O Hf Hf O O O Hf O O Hf O O O O Hf O Hf Hf O O Hf Hf Hf O O O O O O O O O Hf O O Hf Hf Hf Hf O O O O Hf O O O O O Li O O Li Li O Li Sc Li O Sc O Li", "tags": "00010101100101010011101101110001011110000001000010010101011110101100010112121211111222221212111212222222112122211212121121221211112122121122211111111111111111", "positions_angstrom": [[7.743, 0.365, 5.673], [9.655, 6.299, 8.292], [7.18, 1.645, 6.548], [6.367, 7.371, 13.39], [1.966, 5.513, 5.875], [2.798, 4.024, 9.824], [10.245, 7.582, 7.506], [2.049, 9.054, 10.403], [3.518, 1.479, 14.061], [6.762, 8.245, 5.478], [7.498, 1.3, 8.126], [9.708, 0.268, 10.328], [8.402, 5.485, 7.641], [4.88, 3.882, 14.459], [0.429, 5.288, 8.213], [7.828, 3.275, 12.357], [3.124, 0.401, 6.899], [3.268, 7.054, 7.637], [8.186, 9.664, 14.063], [2.757, 4.478, 11.371], [6.611, 4.252, 12.081], [9.973, 4.476, 5.921], [4.297, 7.134, 11.162], [3.449, 5.885, 11.769], [5.882, 6.712, 7.466], [9.786, 8.313, 15.937], [5.607, 7.551, 11.97], [7.266, 10.119, 10.231], [1.796, 0.036, 7.769], [5.55, 1.588, 6.348], [4.544, 6.226, 8.224], [1.796, 0.127, 11.002], [3.195, 3.532, 8.316], [9.249, 6.641, 9.801], [0.162, 3.478, 12.058], [9.185, 4.075, 11.786], [0.331, 9.211, 16.88], [1.057, 1.199, 8.664], [6.973, 10.341, 8.675], [4.412, 6.795, 5.339], [4.245, 4.676, 7.841], [9.366, 8.758, 5.487], [4.045, 2.17, 8.424], [0.828, 8.135, 10.72], [7.913, 9.271, 6.067], [8.308, 4.665, 6.244], [7.144, 5.593, 5.44], [2.264, 9.379, 8.815], [0.563, 2.464, 10.858], [2.872, 6.86, 6.059], [5.365, 10.351, 8.317], [4.795, 6.561, 9.748], [7.734, 9.245, 7.716], [3.438, 8.496, 11.019], [6.051, 6.814, 5.854], [0.287, 2.678, 13.422], [7.751, 3.126, 6.218], [8.323, 0.404, 11.204], [7.908, 0.315, 15.119], [3.346, 3.242, 12.252], [0.003, 6.912, 16.279], [1.903, 3.441, 7.304], [7.625, 6.372, 13.242], [0.908, 4.65, 6.781], [1.182, 4.74, 11.785], [3.596, 3.085, 13.901], [0.64, 10.018, 6.798], [0.274, 8.526, 6.307], [4.538, 0.976, 7.466], [0.646, 1.024, 10.218], [1.712, 7.989, 5.669], [8.55, 10.093, 12.538], [8.83, 6.758, 18.456], [2.086, 5.573, 20.794], [9.335, 2.011, 18.543], [10.059, 2.078, 20.587], [2.786, 7.227, 15.341], [2.087, 9.074, 20.797], [5.392, 2.166, 18.394], [4.053, 5.592, 18.625], [2.293, 5.635, 17.418], [7.23, 5.537, 18.103], [9.502, 8.739, 14.411], [3.552, 9.072, 22.194], [6.217, 0.329, 21.092], [7.332, 2.08, 20.795], [4.804, 5.578, 20.61], [6.217, 7.327, 21.092], [2.412, 3.92, 14.647], [4.847, 0.326, 22.567], [0.012, 4.444, 16.213], [7.663, 3.829, 22.611], [9.609, 8.679, 18.564], [3.686, 0.792, 18.454], [0.847, 3.652, 18.925], [7.329, 9.079, 20.797], [5.01, 5.686, 16.937], [3.552, 2.072, 22.194], [8.809, 2.077, 22.175], [10.101, 7.328, 22.542], [7.661, 0.33, 22.61], [10.058, 5.576, 20.587], [3.551, 5.572, 22.192], [4.804, 9.078, 20.611], [6.04, 6.997, 18.973], [2.135, 2.08, 18.456], [2.404, 7.322, 22.61], [0.755, 7.39, 18.887], [2.404, 3.822, 22.61], [4.848, 7.324, 22.567], [0.972, 0.322, 21.075], [6.799, 8.814, 13.944], [-0.017, 5.41, 17.997], [0.972, 3.822, 21.072], [9.948, 1.945, 16.69], [2.404, 0.322, 22.615], [6.693, 4.81, 14.335], [8.809, 5.576, 22.174], [0.668, 2.883, 15.416], [8.404, 8.647, 16.752], [10.103, 3.824, 22.543], [7.439, 2.046, 17.706], [10.1, 0.327, 22.543], [4.848, 3.826, 22.568], [3.69, 3.471, 18.467], [4.805, 2.079, 20.611], [6.057, 0.258, 19.0], [8.698, 0.011, 18.523], [4.496, 9.322, 18.46], [3.444, 7.585, 18.59], [2.087, 2.071, 20.796], [1.985, 7.772, 17.055], [0.972, 7.323, 21.072], [8.808, 9.077, 22.175], [7.218, 0.053, 17.013], [7.331, 5.578, 20.795], [3.116, 9.451, 16.862], [8.855, 4.146, 18.342], [7.662, 7.327, 22.609], [6.217, 3.828, 21.093], [10.057, 9.077, 20.587], [6.114, 4.048, 18.985], [2.152, 1.935, 16.457], [5.764, 9.143, 16.965], [5.416, 6.569, 14.428], [5.461, 7.49, 16.14], [7.436, 5.046, 16.138], [5.377, 1.355, 16.523], [9.643, 8.448, 10.109], [7.896, 5.718, 11.342], [7.941, 3.213, 13.974], [0.288, 6.408, 10.99], [3.642, 0.648, 15.996], [8.403, 3.362, 16.343], [0.792, 0.676, 18.995], [3.485, 5.499, 15.562], [7.832, 1.886, 11.502], [2.937, 1.111, 12.293]]}, "run_times": ["melt and quench of 2 cells with the learned potential PET-MAD, 64 runs (158 atoms): 2,094 to 6,253 s each on 4 vCPUs (AMD EPYC, Intel Xeon).", "r²SCAN relaxation, 127 runs (158 atoms): 86 to 1,004 s each on 16 vCPUs (AMD EPYC, Intel Xeon).", "HSE06 single point, 4 runs (158 atoms): 359 to 595 s each on 16 vCPUs (AMD EPYC, Intel Xeon)."]}